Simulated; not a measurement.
{"formula": "BiNi2FeO6", "space_group": "R3", "property": "band gap and magnetic moments under pressure", "method": {"name": "r²SCAN+U (U = 2.4 eV on Ni and 2.5 eV on Fe), from cells of slightly less and more volume with the shape and atoms relaxed, at 0 K", "program": "dft", "known_error": "In our tests of r²SCAN on nine mostly stiff crystals without moments, the gap's dE/d ln V was on average 1.0 eV from the measured one and its dE/dP 7 meV per GPa, though a soft crystal's error per GPa can be many times that, and those tests say nothing of a magnet's slopes."}, "notes": ["The slopes leave out spin–orbit coupling, which can change them.", "The remaining notes are on the crystal's structure and ground state.", "A non-collinear magnetic order, of which none was calculated, may be lower.", "In our tests on oxides, the gap in r²SCAN with a U missed measured ones by 0.5 eV on average, and was about as often too wide as too narrow.", "r²SCAN+U can choose the wrong magnetic order, or give one to a crystal that really has none."], "caution": "Some of these results are doubtful; see the notes after them.", "structure": {"cell": {"a": 5.206, "c": 14.03}, "sites": [["Bi", "3a", 0, 0, 0], ["Ni", "3a", 0, 0, 0.2051], ["Ni", "3a", 0, 0, 0.7048], ["Fe", "3a", 0, 0, 0.4975], ["O", "9b", 0.0031, 0.693, 0.1052], ["O", "9b", 0.043, 0.367, 0.2698]], "relaxed_in": "r²SCAN+U (U = 2.4 eV on Ni and 2.5 eV on Fe)", "starting_structure": "a calculated one from the Alexandria database"}, "values": {"gap_slope_with_pressure_meV_per_GPa": 5.2, "gap_slope_with_log_volume_eV": -0.93, "least_direct_gap_slope_with_log_volume_eV": -1.02, "log_moment_slope_with_log_volume": 0.09, "hydrostatic_bulk_modulus_GPa": 179}, "ground_state": {"method": "r²SCAN+U", "program": "dft", "energy_above_hull_meV_per_atom": 26, "band_gap_eV": 0.93, "band_gap_with_spin_orbit_eV": 0.94, "magnetic_order": "ferrimagnetic"}, "notes_on_the_results": {"notes": ["With 2% less and more volume (steps of 0.02 in ln V), and the shape and atoms relaxed, in the same magnetic order, the pressure changes by +3.73 and −3.42 GPa, which is a bulk modulus of 179 GPa. Each 1% of volume changes a by 0.29% and c by 0.42%.", "The r²SCAN+U gap changes by +17 meV when squeezed and by −20 meV when stretched, so dE/d ln V is −0.93 eV and dE/dP is 5.2 meV per GPa.", "The least direct gap changes by +19 meV when squeezed and by −22 meV when stretched, so its dE/d ln V is −1.02 eV and its dE/dP is 5.7 meV per GPa.", "The integral of the spin density's size, which is 0.86 μB per atom, changes by −0.18% when squeezed and by +0.17% when stretched, so d ln m/d ln V is 0.09. The net moment doesn't change.", "A slope of under 1 eV in the volume is within the method's error, so even its sign is unsure."]}, "run_times": {"this_property": ["r²SCAN+U relaxation in a fixed cell, 5 runs (10 atoms, 7×7×7 k-mesh, spin-polarised): from 13 s (1 step) to 28 s (5 steps) on 16 vCPUs (AMD EPYC), summing to 1.8 min.", "r²SCAN+U single point with band energies, 3 runs (10 atoms, 7×7×7 k-mesh, spin-polarised): from 12 s (bands at 54 k-points) to 17 s (bands at 44 k-points) on 16 vCPUs (AMD EPYC), summing to 44 s.", "Together these used 40 vCPU-minutes."]}}